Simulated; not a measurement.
{"material": "amorphous SiO₂/largely crystalline HfO₂ with an oxide layer of 50% B and 50% Dy", "family": "dipole layers between amorphous silica and largely crystalline hafnia", "design": {"dopant": "B", "codopant": "Dy", "share": 50}, "added_cations_1e14_per_cm2": {"B": 3.63, "Dy": 3.63}, "method": "Learned potentials made this structure. NEP89 quenched the two films, and PET-MAD relaxed them, and then, with every mass set to 25 u, melted the middle of the stack at 5000 K, held it at 3200 K for 4.5 ps, cooled it to 1400 K in 9 ps and then to 100 K, and relaxed it. r²SCAN in our DFT code at 500 eV (PAW, Γ point, dipole correction) then relaxed it for up to 12 steps, towards 0.12 eV/Å. Atoms tagged 0 stayed where the potentials put them, and those tagged 2 moved as one body. The undoped stacks' and crystalline oxides' values were calculated beforehand in our DFT code, with the same PAW files. A threshold shift is the vacuum step of a blank, which is the same stack with a layer of HfO₂, less this stack's. The learned potential is poor for open 4f shells, so it melted Y in place of Dy, and only the DFT relaxation tells the two apart. There Dy is trivalent, with its 4f electrons held in the core, so their levels are left out of the gap.", "check_against_measurements": "This method missed its check: for six elements, differences between mean shifts were 0.32 V off, where 0.25 was allowed and predicting no change gives 0.44. That supports a large change's direction, and not its size. The other quantities are unchecked. No measured shift was compared for B. Measured with Dy alone, in other stacks: about −0.25 V from a 1 nm cap, of which an unknown share reached the interface (Van Elshocht et al., Journal of Vacuum Science and Technology B 27, 209, 2009).", "limits": "There is no silicon channel, gate metal or fixed charge, and the layer was put at the interface by hand. The potentials have no explicit long-range electrostatics. PET-MAD's energies favour large dipoles more than r²SCAN's do, so it probably exaggerates differences between layers. The slab's free faces can set its gap. The melt's height is fixed by an assumed volume for each oxide, which the added thickness mostly repeats.", "note": "This is one small glass. Its step scatters from glass to glass by 0.6 to 1.2 V, depending on the layer, so only the mean of many is a prediction. A state's shares are as our DFT code divides it among the atoms, and another division would give other shares.", "caution": "Some of these results are doubtful; see the notes after them.", "zero_of_the_shifts": "The blank only adds HfO₂ to HfO₂, which should shift nothing, yet its vacuum step lies 0.26 ± 0.05 V from that of the stack with no layer, for an unknown cause. So the zero of these shifts is unsure by about that much, and those from the blank were mostly more negative than the measured ones.", "threshold_shift_of_all_cells_V": {"mean": -0.361, "standard_error": 0.077, "cells": 128, "mean_from_the_stack_with_no_layer": -0.097}, "r2SCAN": {"vacuum_step_hafnia_less_silica_eV": -1.824, "slab_gap_eV": 4.013, "highest_filled_state_shares": {"Si": 0.03, "O": 0.95, "Hf": 0.0, "Dy": 0.01, "B": 0.0}, "lowest_empty_state_shares": {"Si": 0.0, "O": 0.47, "Hf": 0.53, "Dy": 0.0, "B": 0.0}, "threshold_shift_V": -0.093, "largest_force_left_eV_per_angstrom": 0.385, "dopants": {"B": {"effective_coordination_number": 2.73, "oxygen_bond_angstrom": 1.342, "share_of_its_oxygens_on_Si": 0.27, "share_of_its_oxygens_on_Hf": 0.55}, "Dy": {"effective_coordination_number": 5.2, "oxygen_bond_angstrom": 2.262, "share_of_its_oxygens_on_Si": 0.53, "share_of_its_oxygens_on_Hf": 0.47}}, "Si_O_Si_bridges": 41, "oxygens_on_one_Si": 14, "O_O_bonds": 0}, "structure_from_the_learned_potentials": {"cell_angstrom": [10.5, 10.5, 29.0], "elements": "Si Si O O Si O Si O O O O O Si O O O Si O O O O Si O O Si O O O O O Si O O O O O O Si O O Si O O O Si O O O O O O Si O Si O O O Si O Si Si O Si Si Si Si Si O Si O Si O O O O Hf O Hf O O Hf O O Hf Hf Hf O Hf Hf O Hf O O O O O O O O Hf Hf O O O Hf Hf O Hf O O O O O Hf O O Hf Hf O O O Hf O O O O O Hf O O O Hf Hf O O O O Hf Hf Hf O O O O O Dy O O O O O Dy O B O O B O O B Dy Dy B O", "tags": "11101100101010010100111100111001100011101110011100100000011110100000011022212222111112112111122221212221221222112112221111211121112221221121212111111111111111111111", "positions_angstrom": [[9.905, 7.586, 11.697], [10.13, 4.815, 11.242], [9.457, 7.575, 10.127], [8.092, 8.083, 7.827], [0.228, 2.877, 9.157], [7.779, 10.09, 11.578], [3.524, 4.917, 7.853], [3.116, 3.634, 6.908], [2.237, 9.091, 10.54], [4.098, 6.416, 5.361], [4.122, 3.272, 11.437], [0.769, 2.7, 5.932], [8.993, 6.654, 16.863], [2.774, 8.664, 6.331], [2.64, 6.227, 7.494], [7.702, 1.572, 9.744], [5.498, 5.743, 5.993], [0.294, 4.376, 9.838], [1.29, 6.825, 5.405], [4.812, 10.078, 5.925], [4.751, 8.577, 10.313], [4.508, 4.666, 10.66], [0.263, 6.157, 11.889], [3.782, 0.571, 10.86], [6.309, 0.128, 6.119], [5.06, 5.32, 7.5], [1.29, 9.452, 15.062], [6.734, 6.916, 10.731], [3.462, 4.658, 9.425], [6.863, 2.955, 7.562], [2.055, 2.389, 6.888], [5.172, 2.028, 9.319], [4.385, 6.084, 11.446], [10.346, 6.828, 7.746], [1.585, 2.335, 8.446], [8.13, 5.674, 8.84], [0.432, 8.79, 11.978], [7.553, 1.13, 11.317], [6.05, 1.568, 11.801], [6.619, 6.899, 5.937], [10.203, 2.089, 12.066], [10.493, 1.924, 10.452], [7.889, 7.78, 17.158], [3.594, 10.123, 8.36], [2.75, 7.057, 6.1], [8.511, 4.908, 11.229], [6.078, 4.482, 10.217], [5.614, 8.085, 12.836], [6.418, 1.572, 5.36], [9.166, 7.465, 5.505], [8.593, 2.003, 12.211], [3.431, 10.082, 6.754], [10.021, 4.987, 5.995], [7.791, 7.989, 6.22], [2.642, 0.963, 6.39], [6.151, 4.342, 5.386], [6.517, 0.387, 7.704], [5.329, 7.47, 11.395], [8.81, 7.543, 12.833], [3.63, 9.707, 9.967], [4.75, 1.858, 10.886], [9.66, 3.036, 7.915], [7.335, 5.495, 10.252], [9.029, 7.041, 8.666], [10.364, 6.546, 6.135], [6.956, 3.012, 5.929], [6.589, 1.735, 8.59], [8.534, 3.008, 5.533], [9.867, 3.431, 6.34], [0.022, 3.725, 12.418], [2.146, 8.266, 14.437], [7.341, 9.453, 5.667], [5.963, 7.414, 23.634], [8.355, 9.163, 21.627], [3.155, 0.414, 23.582], [0.296, 4.57, 18.59], [5.634, 2.164, 21.823], [9.772, 0.41, 22.112], [5.962, 0.415, 23.634], [3.106, 9.165, 21.625], [7.454, 8.438, 18.989], [5.092, 2.932, 17.082], [6.828, 6.629, 19.518], [1.484, 1.907, 19.788], [7.625, 4.887, 19.715], [7.107, 9.163, 23.212], [1.727, 3.992, 19.918], [5.155, 2.296, 18.984], [4.521, 7.414, 22.107], [9.974, 10.442, 17.45], [0.363, 9.258, 18.724], [8.771, 5.315, 17.943], [10.467, 7.292, 17.078], [5.634, 5.663, 21.822], [3.105, 2.165, 21.625], [0.713, 0.411, 23.638], [3.105, 5.667, 21.625], [3.444, 7.962, 15.519], [8.403, 3.915, 23.586], [3.177, 3.477, 16.788], [1.858, 5.661, 23.212], [5.962, 3.915, 23.636], [0.383, 9.163, 21.824], [2.193, 8.459, 18.024], [7.108, 5.663, 23.213], [1.858, 2.162, 23.212], [7.431, 10.464, 19.088], [7.107, 2.163, 23.213], [0.713, 3.912, 23.64], [3.154, 3.914, 23.58], [4.023, 7.385, 19.973], [2.589, 8.482, 12.876], [8.355, 2.165, 21.628], [1.994, 6.774, 16.85], [9.436, 8.102, 19.548], [3.155, 7.414, 23.583], [9.771, 7.412, 22.113], [4.522, 3.915, 22.108], [1.945, 10.458, 19.496], [0.533, 1.256, 13.104], [3.116, 2.437, 18.569], [3.246, 5.56, 19.561], [0.383, 5.662, 21.826], [4.803, 4.057, 19.937], [2.338, 1.735, 16.035], [3.539, 5.451, 17.519], [0.382, 2.162, 21.827], [4.846, 9.313, 16.184], [0.18, 2.529, 18.346], [10.08, 0.535, 19.972], [0.715, 7.412, 23.637], [1.86, 9.161, 23.211], [9.771, 3.912, 22.113], [3.985, 0.264, 15.046], [8.404, 7.414, 23.587], [8.404, 0.412, 23.585], [4.643, 0.523, 19.934], [3.684, 9.321, 19.24], [4.522, 0.415, 22.109], [8.756, 1.235, 18.554], [5.633, 9.165, 21.822], [5.366, 8.812, 18.084], [8.355, 5.666, 21.627], [3.691, 0.091, 17.299], [7.778, 1.324, 16.593], [7.818, 3.573, 16.146], [1.451, 6.78, 14.784], [6.319, 4.085, 14.589], [7.262, 3.015, 18.77], [1.244, 4.69, 16.618], [9.677, 3.11, 15.314], [7.471, 9.059, 13.358], [6.632, 9.914, 15.53], [7.719, 0.284, 15.654], [1.457, 6.208, 18.876], [9.475, 4.156, 20.062], [3.278, 0.719, 16.096], [8.844, 5.776, 15.507], [3.81, 4.108, 14.851], [1.784, 8.812, 11.794], [0.094, 4.909, 14.526], [0.222, 0.839, 15.172], [5.067, 4.092, 14.679], [8.682, 0.075, 14.739]]}, "structure_after_r2SCAN": {"cell_angstrom": [10.5, 10.5, 29.0], "elements": "Si Si O O Si O Si O O O O O Si O O O Si O O O O Si O O Si O O O O O Si O O O O O O Si O O Si O O O Si O O O O O O Si O Si O O O Si O Si Si O Si Si Si Si Si O Si O Si O O O O Hf O Hf O O Hf O O Hf Hf Hf O Hf Hf O Hf O O O O O O O O Hf Hf O O O Hf Hf O Hf O O O O O Hf O O Hf Hf O O O Hf O O O O O Hf O O O Hf Hf O O O O Hf Hf Hf O O O O O Dy O O O O O Dy O B O O B O O B Dy Dy B O", "tags": "11101100101010010100111100111001100011101110011100100000011110100000011022212222111112112111122221212221221222112112221111211121112221221121212111111111111111111111", "positions_angstrom": [[9.94, 7.525, 11.652], [10.151, 4.797, 11.145], [9.405, 7.576, 10.124], [8.092, 8.083, 7.827], [0.224, 2.857, 9.126], [7.809, 10.013, 11.51], [3.524, 4.917, 7.853], [3.116, 3.634, 6.908], [2.129, 9.152, 10.377], [4.098, 6.416, 5.361], [4.172, 3.232, 11.457], [0.769, 2.7, 5.932], [8.4, 6.264, 16.313], [2.774, 8.664, 6.331], [2.64, 6.227, 7.494], [7.703, 1.549, 9.732], [5.498, 5.743, 5.993], [0.322, 4.366, 9.761], [1.29, 6.825, 5.405], [4.812, 10.078, 5.925], [4.652, 8.514, 10.342], [4.514, 4.62, 10.644], [0.336, 6.13, 11.745], [3.764, 0.534, 10.859], [6.309, 0.128, 6.119], [5.06, 5.32, 7.5], [1.152, 9.495, 14.886], [6.698, 6.911, 10.811], [3.464, 4.611, 9.42], [6.863, 2.955, 7.562], [2.055, 2.389, 6.888], [5.17, 2.013, 9.323], [4.35, 6.016, 11.464], [10.346, 6.828, 7.746], [1.585, 2.335, 8.446], [8.13, 5.674, 8.84], [0.374, 8.8, 11.876], [7.559, 1.058, 11.283], [6.049, 1.445, 11.775], [6.619, 6.899, 5.937], [10.171, 2.077, 12.004], [10.448, 1.905, 10.398], [7.665, 7.646, 16.631], [3.594, 10.123, 8.36], [2.75, 7.057, 6.1], [8.531, 4.928, 11.204], [6.083, 4.488, 10.196], [5.492, 8.042, 12.887], [6.418, 1.572, 5.36], [9.166, 7.465, 5.505], [8.564, 1.971, 12.174], [3.431, 10.082, 6.754], [10.021, 4.987, 5.995], [7.791, 7.989, 6.22], [2.642, 0.963, 6.39], [6.151, 4.342, 5.386], [6.517, 0.387, 7.704], [5.24, 7.423, 11.428], [8.925, 7.375, 12.859], [3.595, 9.694, 9.941], [4.756, 1.799, 10.882], [9.66, 3.036, 7.915], [7.326, 5.514, 10.256], [9.029, 7.041, 8.666], [10.364, 6.546, 6.135], [6.956, 3.012, 5.929], [6.589, 1.735, 8.59], [8.534, 3.008, 5.533], [9.867, 3.431, 6.34], [-0.01, 3.711, 12.329], [1.934, 8.303, 14.192], [7.341, 9.453, 5.667], [5.68, 7.372, 23.12], [8.072, 9.12, 21.113], [2.872, 0.371, 23.068], [-0.049, 4.522, 17.948], [5.351, 2.121, 21.309], [9.489, 0.368, 21.598], [5.679, 0.372, 23.12], [2.822, 9.122, 21.111], [7.214, 8.329, 18.454], [4.969, 2.892, 16.594], [6.571, 6.562, 19.043], [1.246, 1.929, 19.259], [7.24, 4.764, 19.264], [6.823, 9.12, 22.698], [1.403, 3.965, 19.362], [4.895, 2.208, 18.505], [4.238, 7.371, 21.593], [9.714, 10.332, 17.089], [0.097, 9.316, 18.473], [8.082, 4.984, 17.361], [10.03, 6.266, 16.474], [5.351, 5.62, 21.308], [2.822, 2.122, 21.111], [0.43, 0.368, 23.124], [2.822, 5.624, 21.111], [3.216, 7.85, 15.225], [8.12, 3.872, 23.072], [3.015, 3.418, 16.221], [1.575, 5.618, 22.698], [5.679, 3.872, 23.122], [0.1, 9.12, 21.31], [1.766, 8.391, 17.61], [6.825, 5.62, 22.698], [1.575, 2.119, 22.698], [7.211, 10.342, 18.637], [6.824, 2.12, 22.699], [0.43, 3.869, 23.126], [2.87, 3.871, 23.066], [3.716, 7.325, 19.45], [2.529, 8.549, 12.691], [8.072, 2.122, 21.114], [1.76, 6.659, 16.436], [9.211, 7.982, 19.062], [2.872, 7.372, 23.069], [9.487, 7.369, 21.598], [4.239, 3.872, 21.594], [1.747, 10.494, 19.036], [0.534, 1.238, 12.994], [2.891, 2.434, 18.05], [2.978, 5.471, 19.05], [0.1, 5.619, 21.312], [4.581, 4.011, 19.444], [2.252, 1.622, 15.567], [3.358, 5.429, 17.031], [0.099, 2.119, 21.313], [4.738, 9.152, 15.659], [-0.112, 2.448, 17.825], [9.82, 0.532, 19.535], [0.431, 7.369, 23.123], [1.576, 9.118, 22.697], [9.488, 3.869, 21.599], [3.892, 0.128, 14.568], [8.121, 7.371, 23.073], [8.121, 0.37, 23.071], [4.393, 0.433, 19.43], [3.413, 9.258, 18.676], [4.239, 0.372, 21.595], [8.426, 1.222, 18.159], [5.35, 9.122, 21.308], [5.164, 8.701, 17.592], [8.072, 5.623, 21.113], [3.514, -0.088, 16.796], [7.592, 1.259, 16.206], [7.356, 3.436, 15.564], [1.154, 6.849, 14.44], [6.019, 3.684, 13.804], [6.938, 2.79, 18.48], [1.198, 4.468, 16.105], [9.425, 3.141, 15.083], [7.482, 8.873, 13.223], [6.555, 9.817, 15.192], [7.612, 0.202, 15.302], [1.19, 6.106, 18.356], [9.172, 4.171, 19.503], [3.136, 0.571, 15.596], [8.085, 5.549, 14.908], [3.566, 3.934, 14.264], [1.714, 8.874, 11.635], [-0.306, 5.014, 14.273], [0.053, 0.894, 15.036], [4.776, 3.782, 13.916], [8.599, 0.013, 14.418]]}, "notes_on_the_results": {"known_limit": "Where our DFT code holds a lanthanide's 4f shell in the core, it uses pslibrary's PAW files with an added f projector. That projector was set by agreement with VASP, so a repeat in VASP isn't wholly independent. "}, "run_times": ["melt and quench of 2 cells with the learned potential PET-MAD, 64 runs (164 atoms): 2,063 to 5,415 s each on 4 vCPUs (AMD EPYC, Intel Xeon).", "r²SCAN relaxation in our DFT code, 128 runs (164 atoms): 121 to 945 s each on 16 vCPUs (AMD EPYC, Intel Xeon).", "HSE06 single point in our DFT code, 4 runs (164 atoms): 488 to 1,310 s each on 16 vCPUs (AMD EPYC, Intel Xeon)."]}